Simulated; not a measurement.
{"formula": "Sc5Zr3N8", "space_group": "R-3m", "property": "electric field gradients and quadrupole couplings", "method": {"name": "r²SCAN", "program": "dft", "known_error": "In our tests on 74 crystals, 83 quadrupole couplings of various elements lay typically 10% from the measured ones, and within 25% four times in five, though small ones can be far off."}, "notes": ["The gradients are for atoms at rest. Vzz is the tensor's principal value of largest size. A coupling is the size of eQVzz/h, for the isotope's tabulated quadrupole moment Q (Stone, IAEA, INDC(NDS)-0833, 2021). A site's number counts its element's sites in the structure's order."], "caution": "Some of these results are doubtful; see the notes after them.", "values": {"sites": {"Sc1": {"Vzz_1e21_V_per_m2": -0.14, "asymmetry": 0.0, "Vzz_axis": "along c", "isotope": "45Sc", "quadrupole_coupling_size_MHz": 0.722, "highest_NQR_line_MHz": 0.155}, "Sc2": {"Vzz_1e21_V_per_m2": 0.16, "asymmetry": 0.0, "Vzz_axis": "along c", "isotope": "45Sc", "quadrupole_coupling_size_MHz": 0.862, "highest_NQR_line_MHz": 0.185}, "Sc3": {"Vzz_1e21_V_per_m2": 0.14, "asymmetry": 0.87, "Vzz_axis": "at 45° to its shortest bond (to N)", "isotope": "45Sc", "quadrupole_coupling_size_MHz": 0.752, "highest_NQR_line_MHz": 0.148}, "Zr": {"Vzz_1e21_V_per_m2": 0.58, "asymmetry": 0.13, "isotope": "91Zr", "quadrupole_coupling_size_MHz": 2.46, "highest_NQR_line_MHz": 0.735}, "N1": {"Vzz_1e21_V_per_m2": 0.01}, "N2": {"Vzz_1e21_V_per_m2": 0.24, "asymmetry": 0.05, "isotope": "14N", "quadrupole_coupling_size_MHz": 0.119, "highest_NQR_line_MHz": 0.091}}}, "structure": {"cell": {"a": 6.407, "c": 15.688}, "sites": [["Sc", "3a", 0, 0, 0], ["Sc", "3b", 0, 0, 0.5], ["Sc", "9d", 0.5, 0, 0.5], ["Zr", "9e", 0.5, 0, 0], ["N", "6c", 0, 0, 0.25], ["N", "18h", 0.1663, 0.8337, 0.5837]], "relaxed_in": "r²SCAN", "starting_structure": "a calculated one from the Alexandria database"}, "ground_state": {"method": "r²SCAN", "program": "dft", "energy_above_hull_meV_per_atom": 3, "magnetic_order": "none"}, "notes_on_the_results": {"notes": ["At Sc3, a coarser mesh of k-points changes the gradient by 8%.", "At Zr, N1 and N2, a coarser mesh of k-points may change the gradient by up to a quarter, or by 0.04 × 10²¹ V/m² where it is small.", "At N1 the asymmetry comes out as 0.00, and 14N's coupling and highest NQR line as 0.0054 and 0.0041 MHz. Only Vzz is given as a value, and it shows only that the gradient is near zero, since in a metal so small a one may be mostly the k-mesh's noise.", "Where the asymmetry is near 1, Vzz's sign and axis say little."]}, "run_times": {"this_property": ["r²SCAN single point with electric field gradients, 2 runs (16 atoms): 7 s (8×8×8 k-mesh) and 9 s (1,024 k-points) on 16 vCPUs (AMD EPYC)."]}}